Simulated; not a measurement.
{"formula": "Fe2Ni9Rh", "space_group": "P4/mmm", "property": "orbital make-up of the electronic states", "method": {"name": "r²SCAN, with Löwdin's projections of the states", "program": "our DFT code", "known_error": "In our tests on 61 crystals, our DFT code and VASP agreed within 0.05 eV on a centre and 1 point on a share nine times in ten, but another choice of orbitals often changes a share by 10 to 60% of itself, and typically moves a centre by 0.1 eV, or by 0.3 for an early metal's d and 0.7 for a metal's p."}, "notes": ["Our DFT code projects the states on free atoms' orbitals, made orthogonal by Löwdin's method, and our own script averages over energy, so counts and shares are approximate.", "A shell's centre is the mean energy of the middle 80% of its filled states, over all its element's atoms, and its marks are the means around their 10% and 90% points. Its count includes its share of the bonds, so a formally empty shell has one too.", "Energies are from the Fermi level, and states are counted down to −12 eV. A shell may have gaps between its marks, so its centre is a mean and needn't be a level. Weight in a distant band can pull a mark far out, and the centre too.", "Densities of states are of both spins, and are converged to about 5%, except beside narrow peaks and in dips. Those at the Fermi level are averaged over about 0.1 eV, so beside a steep edge they take in its tail.", "The rest of the states lies in shells that aren't named, such as most elements' outer s, or in no orbital, as between the atoms. Most metals' empty p shells aren't projected on, so their neighbours' counts and shares take in part of that weight.", "The remaining notes are on the crystal's structure and ground state.", "r²SCAN puts the magnetic metals Cr, Fe and Co too low in energy beside many of their compounds, so one that has been made can seem unstable, most of all where that element is among its competing phases.", "r²SCAN can give a metal moments that are too large, or that the real one lacks, and can choose the wrong order."], "caution": "The crystal's structure or ground state is in some doubt; see the notes after the results.", "structure": {"cell": {"a": 3.539, "c": 10.621}, "sites": [["Fe", "2g", 0, 0, 0.3359], ["Ni", "1c", 0.5, 0.5, 0], ["Ni", "2e", 0, 0.5, 0.5], ["Ni", "2h", 0.5, 0.5, 0.3357], ["Ni", "4i", 0, 0.5, 0.1722], ["Rh", "1a", 0, 0, 0]], "relaxed_in": "r²SCAN", "starting_structure": "a calculated one from the Alexandria database"}, "values": {"filled_shells": {"Fe 3d": {"electrons_per_atom": 6.6, "centre_eV": -3.75, "lower_mark_eV": -5.5, "upper_mark_eV": -1.5}, "Ni 3d": {"electrons_per_atom": 8.8, "centre_eV": -2.48, "lower_mark_eV": -4.5, "upper_mark_eV": -1.0}, "Rh 4d": {"electrons_per_atom": 8.4, "centre_eV": -3.2, "lower_mark_eV": -5.4, "upper_mark_eV": -0.7}}, "states_at_the_fermi_level_per_eV_per_atom": 0.89, "mean_states_per_eV_per_atom_in_ranges_from_the_fermi_level": {"−1.5 to 0 eV": 1.27, "−0.3 to 0 eV": 0.73, "0 to 0.3 eV": 1.03, "0 to 1.5 eV": 0.91}, "shares_at_the_fermi_level_percent": {"Ni 3d": 69, "Rh 4d": 13, "Fe 3d": 8, "the rest": 10}, "states_at_the_fermi_level_per_eV_per_atom_of_its_element": {"Fe 3d": 0.44, "Ni 3d": 0.81, "Rh 4d": 1.38}}, "ground_state": {"method": "r²SCAN", "program": "our DFT code", "energy_above_hull_meV_per_atom": 18, "magnetic_order": "ferromagnetic"}, "notes_on_the_results": {"notes": ["Within 1.5 eV of the Fermi level the density of states, per eV and atom and averaged over about 0.1 eV, is highest (2.96) at the lower end of that range. Within 1.5 eV of the Fermi level it is lowest (0.45) at the upper end of that range.", "The remaining notes are on the crystal's structure and ground state.", "The ground state leaves out spin–orbit coupling, which is strong on Rh, and can change or remove the moments, and with them the order and any gap."]}, "run_times": {"this_property": ["Our DFT code, r²SCAN single point with density of states (12 atoms, 400 k-points, 2,527-point k-mesh for the density of states, spin-polarised): 2.5 min on 16 vCPUs (Intel Xeon)."]}}